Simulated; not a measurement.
{"formula": "ScSnNbO6", "space_group": "P4_2nm", "property": "Seebeck coefficient against doping and temperature", "of": {"carriers": "electrons"}, "method": {"name": "Boltzmann equation at a constant relaxation time, on r²SCAN's bands with spin–orbit coupling", "program": "The DFT code and BoltzTraP2 26.3.1", "known_error": "In our only tests with gaps over 1 eV in r²SCAN, on three oxides and TiCoSb, whose gaps reach 2.2 eV, it fell short of all 14 measured coefficients, typically by a third. Our checks add no k-points between the lines that a note describes, so a value can occasionally be off by several times what they show, above all where many bands cross near an edge, as in a supercell."}, "notes": ["Each mass is that of one parabolic band with as many electrons and the same conductivity or Seebeck coefficient.", "The values without an axis are for grains of all orientations side by side.", "While one sign of carrier conducts, the coefficient depends on how the relaxation time changes with energy, and not on its length. The second set of values has scattering in proportion to the density of states, which in doped crystals missed measurements by more, nearly always falling short, and sometimes had the wrong sign.", "The highest power factor is sought among the dopings of 10¹⁷ to 10²¹ per cm³ that give the coefficient the carriers' own sign, and leave the Fermi level within 0.5 eV of the gap.", "Doping only moves the Fermi level in the static crystal's bands, which is crude at 10²¹ per cm³. Phonon drag and polarons are left out, and whether the crystal can be so doped or so heated isn't calculated.", "The remaining notes are on the crystal's structure and ground state.", "The gap in r²SCAN is typically 20 to 30% too narrow, by our tests."], "values": {"net_doping_per_cm3": [1e+18, 1e+19, 1e+20, 1e+21], "seebeck_coefficient_microvolt_per_K": {"300 K": [-529, -333, -153, -46], "600 K": [-627, -430, -239, -90], "900 K": [-686, -488, -294, -123]}, "seebeck_coefficient_with_scattering_by_density_of_states_microvolt_per_K": {"300 K": [-476, -281, -107, -8], "600 K": [-564, -367, -177, -25], "900 K": [-618, -420, -225, -54]}, "seebeck_coefficient_by_axis_microvolt_per_K": {"a": {"300 K": [-525, -329, -149, -47], "600 K": [-625, -428, -238, -101], "900 K": [-692, -494, -301, -139]}, "c": {"300 K": [-532, -336, -156, -45], "600 K": [-629, -431, -239, -84], "900 K": [-683, -485, -290, -113]}}, "conductivity_over_relaxation_time_1e18_per_ohm_m_s": {"300 K": [0.024, 0.24, 2.3, 18], "600 K": [0.021, 0.21, 2.1, 16], "900 K": [0.018, 0.18, 1.8, 14]}, "conductivity_over_relaxation_time_by_axis_1e18_per_ohm_m_s": {"a": {"300 K": [0.014, 0.14, 1.3, 9.5], "600 K": [0.012, 0.12, 1.1, 8.9], "900 K": [0.01, 0.1, 0.98, 8.1]}, "c": {"300 K": [0.044, 0.44, 4.3, 35], "600 K": [0.04, 0.4, 3.9, 31], "900 K": [0.034, 0.34, 3.3, 26]}}, "fermi_level_above_the_conduction_band_bottom_eV": {"300 K": [-0.09, -0.03, 0.05, 0.23], "600 K": [-0.25, -0.13, 0.0, 0.2], "900 K": [-0.43, -0.25, -0.06, 0.17]}, "conductivity_mass_in_electron_masses": {"300 K": [1.2, 1.2, 1.2, 1.6], "600 K": [1.3, 1.3, 1.4, 1.7], "900 K": [1.6, 1.6, 1.6, 2.0]}, "seebeck_mass_in_electron_masses": {"300 K": [1.3, 1.3, 1.4, 1.5], "600 K": [1.4, 1.4, 1.4, 1.6], "900 K": [1.5, 1.5, 1.5, 1.6]}, "highest_power_factor_over_relaxation_time_1e10_W_per_m_K2_s": {"300 K": 5.5, "600 K": 15, "900 K": 23}, "doping_at_that_power_factor_per_cm3": {"300 K": 1e+20, "600 K": 4e+20, "900 K": 6e+20}, "seebeck_coefficient_at_that_power_factor_microvolt_per_K": {"300 K": -133, "600 K": -140, "900 K": -161}, "gap_of_these_bands_eV": 2.68}, "structure": {"cell": {"a": 4.772, "c": 9.456}, "sites": [["Sc", "2a", 0, 0, 0], ["Sn", "2a", 0, 0, 0.3318], ["Nb", "2a", 0, 0, 0.668], ["O", "4c", 0.1896, 0.1896, 0.5033], ["O", "4c", 0.1944, 0.1944, 0.8227], ["O", "4c", 0.2032, 0.2032, 0.1692]], "relaxed_in": "r²SCAN", "starting_structure": "a calculated one from the Alexandria database"}, "ground_state": {"method": "r²SCAN", "program": "dft", "energy_above_hull_meV_per_atom": 47, "magnetic_order": "none"}, "notes_on_the_results": {"notes": ["The bands have a gap of 2.68 eV, against a gap of 2.67 eV without spin–orbit coupling.", "Within 0.3 eV of their bottom, the conduction bands have minima at Γ (one valley).", "The sums count the calculated bands' states within 1.2 eV of the band edges, with BoltzTraP2's limit on the Fermi function's argument (fd._FD_XMAX) set to 60. For the second set, our script finds the mean squared velocity at each energy in bins of 0.005 meV, on up to eight randomly shifted k-meshes.", "BoltzTraP2 interpolated the bands from 239 k-points that symmetry leaves distinct, and misses further points near the edges by about 1 meV. The crystal's lattice planes lie up to 9.5 Å apart, so each k-point near a band edge was put on a line of 12 across the zone, at right angles to those planes. As a check, the sums were repeated with lines of half as many, and with a Fourier series that is smoother from one line to the next, each time with other random shifts. That changes the given tables of Seebeck coefficients and conductivities by 4% or less, with a coefficient's size taken as at least 86 μV/K and at most 500."]}, "run_times": {"this_property": ["r²SCAN+SOC single point with band energies, 3 runs (18 atoms, 75 k-points): from 23 s (bands at 30 k-points) to 49 s (bands at 55 k-points) on 16 vCPUs (Intel Xeon), summing to 1.7 min.", "r²SCAN+SOC single point with band energies (18 atoms, 75 k-points, bands at 160 k-points): 3.1 min on 16 vCPUs (Intel Xeon).", "BoltzTraP2, band interpolation and Boltzmann transport, 3 runs (18 atoms, 24 bands): from 29 s to 38 s (both of those: 239 irreducible k-points) on 4 vCPUs (AMD EPYC), summing to 97 s.", "BoltzTraP2, band interpolation and search for valleys (18 atoms, 24 bands, 85 irreducible k-points): 3 s on 4 vCPUs (Intel Xeon).", "Together these used 84 vCPU-minutes."]}}